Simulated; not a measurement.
{"formula": "MnAl2Te4", "space_group": "Pnma", "property": "orbital make-up of the electronic states", "method": {"name": "r²SCAN+rVV10, with Löwdin's projections of the states", "program": "our DFT code", "known_error": "In our tests on 61 crystals, our DFT code and VASP agreed within 0.05 eV on a centre and 1 point on a share nine times in ten, but another choice of orbitals often changes a share by 10 to 60% of itself, and typically moves a centre by 0.1 eV, or by 0.3 for an early metal's d and 0.7 for a metal's p."}, "notes": ["Our DFT code projects the states on free atoms' orbitals, made orthogonal by Löwdin's method, and our own script averages over energy, so counts and shares are approximate.", "A shell's centre is the mean energy of the middle 80% of its filled states, over all its element's atoms, and its marks are the means around their 10% and 90% points. Its count includes its share of the bonds, so a formally empty shell has one too.", "Energies are from the valence-band top, and states are counted down to −12 eV, or −17 for Al 3p, Te 5s and Te 5p. A shell may have gaps between its marks, so its centre is a mean and needn't be a level. Weight in a distant band can pull a mark far out, and the centre too.", "The shares of the highest filled and the lowest empty state are means over any states that are degenerate with them. Those within 0.3 eV can differ, since a flatter band nearby can outweigh that state.", "These states are calculated without spin–orbit coupling, which would split Te 5p.", "The remaining notes are on the crystal's structure and ground state.", "Without a U, the gap in r²SCAN+rVV10 of a compound with moments on an open d shell can be several times too narrow.", "r²SCAN+rVV10 can choose the wrong magnetic order, or give one to a crystal that really has none."], "caution": "Some of these results are doubtful; see the notes after them.", "structure": {"cell": {"a": 27.659, "b": 4.192, "c": 7.028}, "sites": [["Mn", "4c", 0.1917, 0.25, 0.154], ["Al", "4c", 0.3495, 0.25, 0.044], ["Al", "4c", 0.453, 0.25, 0.4266], ["Te", "4c", 0.0052, 0.25, 0.7533], ["Te", "4c", 0.1062, 0.25, 0.3949], ["Te", "4c", 0.2659, 0.25, 0.8758], ["Te", "4c", 0.3584, 0.25, 0.4191]], "relaxed_in": "r²SCAN+rVV10", "starting_structure": "a guess, made by putting other elements into another crystal's structure, and relaxing or resizing it with learned potentials"}, "values": {"filled_shells": {"Mn 3d": {"electrons_per_atom": 5.4, "centre_eV": -3.43, "lower_mark_eV": -4.3, "upper_mark_eV": -1.6}, "Al 3p": {"electrons_per_atom": 1.8, "centre_eV": null, "lower_mark_eV": null, "upper_mark_eV": -2.1}, "Te 5s": {"electrons_per_atom": 1.7, "centre_eV": -11.47, "lower_mark_eV": -12.4, "upper_mark_eV": -7.3}, "Te 5p": {"electrons_per_atom": 4.5, "centre_eV": -3.02, "lower_mark_eV": -5.5, "upper_mark_eV": -1.1}}, "shares_within_0.3_eV_of_the_valence_band_top_percent": {"Te 5p": 80, "Mn 3d": 15, "Al 3p": 2, "the rest": 3}, "shares_within_0.3_eV_of_the_conduction_band_bottom_percent": {"Al 3p": 24, "Te 5p": 20, "Mn 3d": 10, "Te 5s": 7, "the rest": 40}, "shares_of_the_highest_filled_state_percent": {"Te 5p": 83, "Mn 3d": 14, "Al 3p": 1, "the rest": 2}, "shares_of_the_lowest_empty_state_percent": {"Al 3p": 20, "Te 5p": 20, "Te 5s": 7, "Mn 3d": 4, "the rest": 49}}, "ground_state": {"method": "r²SCAN+rVV10", "program": "our DFT code", "energy_above_hull_meV_per_atom": 21, "magnetic_order": "antiferromagnetic"}, "notes_on_the_results": {"notes": ["Part of Al 3p lies far down, among the s bands, which pull its lower mark down to −11.9 eV, and can pull its centre too, which comes out at −5.55 eV, so neither is given as a value.", "The rest of the states lies in shells that aren't named, such as most elements' outer s, or in no orbital, as between the atoms. At the conduction-band bottom it is so large that the named shells are a poor description. Most metals' empty p shells aren't projected on, so their neighbours' counts and shares take in part of that weight.", "The remaining notes are on the crystal's structure and ground state.", "The crystal lies 21 meV per atom above another structure of this formula, one built by analogy with a form of MnIn₂Te₄, in space group I-4.", "Another structure of this formula, one from the Materials Project in space group I-42m, lies 10 meV per atom below the crystal."]}, "run_times": {"this_property": ["Our DFT code, r²SCAN+rVV10 single point with density of states (28 atoms, 84 k-points, 312-point k-mesh for the density of states, spin-polarised): 21 min on 16 vCPUs (Intel Xeon)."]}}